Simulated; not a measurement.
{"material": "amorphous Ta₅₄Zr₃₉La₇ oxide", "family": "optical oxide films and glasses", "design": {"base": "Ta", "second": "La", "second_percent": 7, "third": "Zr", "third_percent": 39, "fourth": null, "fourth_percent": 0}, "nominal_atomic_percent": {"La": 2.16, "O": 69.09, "Ta": 16.69, "Zr": 12.06}, "method": "One cell of this glass, which learned potentials quenched from the melt and DFT then relaxed. One cell's values scatter about the glass's. Springs kept the hot anions from pairing. So fast a quench leaves more disorder than a real glass has, and the composition may really crystallise or unmix. VASP then calculated the cells in r²SCAN+rVV10 at one k-point, without spin. A cell counts as relaxed if no force is over 0.15 eV/Å. A learned potential proposes how the ions follow a strain or a field, and directions in which it slides are pinned. That can leave one cell's modulus a fifth too high. The moduli are Voigt's averages, an upper bound. Neighbours are counted within 1.32 times the cation's usual distance to its three nearest anions, and their means are over the cations. The mean bond length averages each kind of bond's median. The formation energy is from the elements' crystals and molecules, whose runs had their own cutoff and k-meshes, with no correction. The electrons' responses are plain r²SCAN's. The spectrum is of independent electrons on a finer mesh, with the empty bands raised by HSE06's shift. Tauc's line is fitted where α is 30,000 to 200,000 per cm, and no gap is given where it ends well below the cells' lowest transitions. The index is at 633 nm, from ε∞ in a finite field, with that spectrum's dispersion.", "check_against_measurements": {"summary": "Against measurements on dense films and bulk glasses of oxides and oxynitrides, this method's mean error, and its root-mean-square error in a change, were: density 1% low and 5% (45 cases); Young's modulus 18% low and 21% (29 cases); index 1% high and 3% (34 cases); dielectric constant κ 3% low and 37% (76 cases); Tauc gap 13% low and 23% (31 cases, and 1 with no value). Over amorphous materials of all sorts, they were 1% high and 2% for 50 bond lengths, and 1% high and 13% for 53 coordination numbers. No formation energy or thermal conductivity was compared.", "properties": {"density": {"bar": "met", "least_change_taken_as_resolved": "12%"}, "Young's modulus": {"bar": "missed, with an error in a change of 21% (23% among films), against a bar of 11% and 64% for predicting no change", "least_change_taken_as_resolved": "26%"}, "refractive index": {"bar": "missed, with an error in a change of 4.1% among films, against a bar of 3.5% and 19% for predicting no change", "least_change_taken_as_resolved": "7%"}, "dielectric constant κ": {"bar": "missed, with an error in a change of 37% (45% among films), against a bar of 15% and 90% for predicting no change", "least_change_taken_as_resolved": "57%"}, "Tauc gap": {"bar": "missed, with an error in a change of 23%, against a bar of 9% and 39% for predicting no change", "least_change_taken_as_resolved": "26%"}, "mean bond length": {"bar": "missed, with an error in a change of 2.7% among films, against a bar of 2% and 22% for predicting no change", "least_change_taken_as_resolved": "4%"}, "mean coordination number": {"bar": "missed, with an error in a change of 13% (15% among films), against a bar of 10% and 69% for predicting no change", "least_change_taken_as_resolved": "17%"}}}, "known_limit": "In the comparison with measurements, five of nine films with much La or Zr had a calculated κ of 1.6 to 1.8 times the measured one, though two of LaLuO₃ had a third too little. So a rise in κ that comes from adding either may not be real.", "atoms_in_the_cell": {"La": 2, "O": 72, "Ta": 18, "Zr": 12}, "density_g_per_cm3": 7.078, "youngs_modulus_gpa": 115.984, "mean_coordination": 6.094, "mean_bond_length_angstrom": 2.072, "formation_energy_ev_per_atom": -3.299, "static_dielectric_constant": 19.767, "refractive_index": 2.148, "tauc_gap_ev": 4.925, "bulk_modulus_gpa": 91.982, "shear_modulus_gpa": 44.961, "electronic_dielectric_constant": 4.443, "hse06_gap_between_levels_at_gamma_ev": 4.719, "failures": [], "structure_from_the_learned_potential": {"cubic_cell_side_angstrom": 11.125, "positions_angstrom": {"La": [[5.484, 2.111, 0.25], [9.848, 8.272, 9.316]], "O": [[3.278, 0.579, 0.442], [7.671, 1.106, 4.821], [7.245, 10.446, 2.397], [0.92, 4.126, 8.75], [1.333, 7.669, 1.005], [1.649, 1.894, 6.006], [5.439, 3.273, 6.576], [8.769, 3.334, 4.5], [9.746, 7.774, 1.765], [9.858, 9.678, 6.944], [7.576, 8.187, 3.494], [7.762, 3.254, 10.968], [0.943, 8.092, 3.812], [1.119, 8.113, 9.168], [7.835, 6.967, 8.142], [5.511, 6.792, 3.011], [3.739, 6.829, 0.976], [9.847, 9.694, 3.992], [4.529, 0.533, 6.743], [7.829, 9.127, 10.034], [3.143, 7.369, 8.092], [3.636, 3.096, 1.986], [9.85, 2.159, 2.25], [8.142, 5.216, 2.99], [5.27, 5.442, 8.073], [6.082, 7.418, 6.008], [10.326, 0.926, 5.168], [7.15, 10.521, 6.976], [8.355, 0.477, 8.855], [9.193, 6.98, 5.499], [5.986, 4.599, 4.326], [3.966, 3.639, 10.187], [1.066, 7.76, 6.568], [2.757, 6.028, 3.473], [3.605, 9.002, 2.846], [1.188, 10.192, 5.553], [5.129, 7.138, 9.954], [0.56, 3.087, 3.899], [1.027, 0.435, 2.67], [5.999, 8.557, 0.998], [1.647, 11.12, 8.178], [3.743, 9.111, 6.187], [2.052, 5.311, 6.544], [9.728, 4.569, 1.297], [0.623, 10.736, 10.953], [5.714, 4.766, 1.339], [6.274, 2.709, 9.073], [7.512, 6.167, 0.256], [2.942, 1.106, 4.077], [1.321, 2.235, 1.029], [5.489, 2.112, 4.476], [5.703, 10.315, 4.465], [7.64, 4.952, 6.076], [10.598, 6.486, 7.93], [4.837, 0.718, 2.303], [5.821, 0.163, 10.19], [7.867, 2.32, 7.006], [1.894, 1.923, 9.729], [2.327, 5.773, 9.766], [7.011, 2.404, 2.198], [10.71, 4.602, 5.94], [1.238, 4.984, 0.944], [10.065, 1.933, 10.593], [10.253, 1.751, 7.802], [9.035, 4.312, 8.397], [9.667, 10.671, 1.342], [3.236, 3.852, 4.559], [3.251, 2.883, 7.657], [5.615, 9.077, 8.148], [3.199, 9.597, 9.665], [11.044, 5.506, 3.307], [10.39, 6.427, 10.59]], "Ta": [[10.02, 3.787, 3.23], [8.945, 9.318, 2.469], [7.065, 3.022, 5.441], [5.326, 10.098, 6.295], [10.754, 1.117, 0.955], [5.634, 6.792, 0.601], [6.053, 7.168, 7.868], [2.292, 7.711, 2.672], [6.505, 0.939, 3.237], [0.938, 0.654, 4.642], [9.367, 5.407, 6.9], [1.441, 6.216, 8.038], [10.928, 6.22, 1.156], [2.156, 0.019, 10.079], [6.918, 10.367, 9.084], [2.819, 1.399, 2.153], [7.727, 4.568, 1.177], [4.842, 3.664, 8.399]], "Zr": [[8.581, 2.54, 9.136], [1.393, 4.801, 4.686], [1.933, 3.854, 10.579], [8.96, 0.49, 6.621], [5.677, 8.905, 2.936], [4.453, 4.787, 3.115], [3.774, 2.234, 5.713], [2.19, 9.196, 7.419], [10.62, 8.505, 5.488], [7.239, 6.35, 4.472], [2.945, 7.629, 10.245], [1.033, 2.235, 7.905]]}}, "structure_relaxed_by_dft": {"cubic_cell_side_angstrom": 11.069, "positions_angstrom": {"La": [[5.438, 2.111, 0.24], [9.845, 8.324, 9.283]], "O": [[3.278, 0.631, 0.389], [7.648, 1.09, 4.789], [7.213, 10.418, 2.365], [0.893, 4.149, 8.708], [1.309, 7.657, 0.966], [1.636, 1.874, 5.959], [5.392, 3.244, 6.547], [8.755, 3.29, 4.531], [9.699, 7.719, 1.768], [9.85, 9.614, 6.913], [7.537, 8.168, 3.468], [7.719, 3.217, 10.914], [0.933, 8.052, 3.759], [1.136, 8.095, 9.077], [7.791, 6.913, 8.088], [5.488, 6.779, 2.987], [3.715, 6.831, 0.988], [9.814, 9.675, 3.961], [4.499, 0.481, 6.711], [7.773, 9.042, 10.018], [3.159, 7.328, 8.053], [3.607, 3.098, 1.984], [9.789, 2.126, 2.253], [8.148, 5.17, 3.023], [5.238, 5.403, 8.004], [6.056, 7.459, 5.967], [10.273, 0.937, 5.151], [7.12, 10.426, 6.948], [8.331, 0.425, 8.823], [9.124, 6.951, 5.471], [5.961, 4.587, 4.316], [3.922, 3.636, 10.144], [1.093, 7.68, 6.488], [2.753, 6.016, 3.479], [3.563, 9.019, 2.782], [1.197, 10.123, 5.511], [5.132, 7.089, 9.898], [0.596, 3.069, 3.878], [1.013, 0.408, 2.621], [5.974, 8.538, 0.978], [1.622, 0.001, 8.099], [3.734, 9.011, 6.092], [2.116, 5.262, 6.541], [9.682, 4.526, 1.29], [0.631, 10.651, 10.882], [5.652, 4.742, 1.338], [6.207, 2.656, 9.037], [7.472, 6.101, 0.333], [2.922, 1.078, 4.042], [1.309, 2.243, 1.031], [5.465, 2.101, 4.446], [5.685, 10.3, 4.417], [7.588, 4.927, 6.068], [10.539, 6.506, 7.902], [4.822, 0.716, 2.272], [5.782, 0.134, 10.183], [7.798, 2.288, 6.996], [1.817, 1.933, 9.672], [2.301, 5.77, 9.748], [6.975, 2.485, 2.2], [10.668, 4.594, 5.955], [1.254, 4.982, 0.986], [10.021, 1.924, 10.533], [10.178, 1.74, 7.762], [8.988, 4.285, 8.381], [9.599, 10.601, 1.279], [3.235, 3.824, 4.553], [3.212, 2.819, 7.632], [5.552, 9.027, 8.128], [3.211, 9.57, 9.587], [10.996, 5.483, 3.315], [10.344, 6.41, 10.52]], "Ta": [[9.979, 3.762, 3.239], [8.891, 9.268, 2.451], [7.027, 3.022, 5.43], [5.316, 9.992, 6.242], [10.703, 1.093, 0.95], [5.636, 6.751, 0.611], [5.998, 7.127, 7.838], [2.295, 7.678, 2.614], [6.494, 0.956, 3.216], [0.925, 0.641, 4.594], [9.304, 5.406, 6.906], [1.428, 6.168, 8.007], [10.85, 6.184, 1.152], [2.147, 0.031, 9.987], [6.869, 10.289, 9.06], [2.808, 1.391, 2.126], [7.668, 4.462, 1.245], [4.79, 3.631, 8.357]], "Zr": [[8.519, 2.507, 9.095], [1.413, 4.797, 4.69], [1.901, 3.848, 10.554], [8.915, 0.471, 6.587], [5.625, 8.892, 2.897], [4.413, 4.766, 3.111], [3.756, 2.182, 5.692], [2.189, 9.146, 7.338], [10.585, 8.44, 5.426], [7.2, 6.341, 4.468], [2.95, 7.612, 10.191], [1.003, 2.257, 7.842]]}}, "run_times": ["melt and quench on the learned potential PET-MAD-S 1.6 (with VASP's single points, to correct its pressure), 6 runs (97 to 104 atoms): 3,620 to 7,346 s each on 4 vCPUs (AMD EPYC, Intel Xeon).", "r²SCAN+rVV10 relaxation in VASP, 6 runs (97 to 104 atoms): 539 to 1,225 s each on 16 vCPUs (AMD EPYC, Intel Xeon).", "r²SCAN response to a field in VASP, 4 runs (97 to 104 atoms): 3,017 to 4,122 s each on 16 vCPUs (AMD EPYC).", "r²SCAN+rVV10 force constants in VASP, 4 runs (97 to 104 atoms): 745 to 886 s each on 16 vCPUs (AMD EPYC).", "r²SCAN+rVV10 elastic constants in VASP, 6 runs (97 to 104 atoms): 833 to 2,608 s each on 16 vCPUs (AMD EPYC, Intel Xeon).", "HSE06 levels in VASP, 4 runs (97 to 104 atoms): 352 to 576 s each on 16 vCPUs (AMD EPYC, Intel Xeon).", "r²SCAN optical spectrum in VASP, 4 runs (97 to 104 atoms): 908 to 1,410 s each on 16 vCPUs (AMD EPYC).", "r²SCAN response to a field in VASP (again, by damped steps, as the Born charges had missed their sum rule) (97 atoms): 2,423 s on 16 vCPUs (Intel Xeon)."]}